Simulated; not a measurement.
{"formula": "CsRbCl2F8", "space_group": "I-4", "property": "Bader charges", "method": {"name": "r²SCAN, with Bader's analysis of the density", "program": "our DFT code", "known_error": "In our tests on over 100 crystals, our DFT code's and VASP's mean charges of an element differed by 0.01 e in the median, and by about 0.3 e at most, in perchlorates, where our DFT code's match a calculation with all the electrons."}, "notes": ["A Bader charge is not an oxidation state: in a salt it's usually smaller, and in an alloy it also counts how the atoms share the space.", "Our own script averages the atoms' charges, and gives any maximum of the density on a bond between two like atoms of a non-metal or metalloid to those atoms.", "The remaining notes are on the crystal's structure and ground state.", "The gap of a halide in r²SCAN is typically 25 to 35% too narrow, by our tests."], "structure": {"cell": {"a": 6.175, "c": 11.249}, "sites": [["Cs", "2a", 0, 0, 0], ["Rb", "2c", 0, 0.5, 0.25], ["Cl", "2b", 0, 0, 0.5], ["Cl", "2d", 0, 0.5, 0.75], ["F", "8g", 0.0055, 0.294, 0.4942], ["F", "8g", 0.1029, 0.7757, 0.7534]], "relaxed_in": "r²SCAN", "starting_structure": "a calculated one from the Alexandria database"}, "values": {"mean_charges_e": {"Cs": 0.95, "Rb": 0.93, "Cl": 1.23, "F": -0.54}, "mean_basin_volumes_Å3": {"Cs": 36.6, "Rb": 26.6, "Cl": 14.3, "F": 15.3}}, "ground_state": {"method": "r²SCAN", "program": "our DFT code", "energy_above_hull_meV_per_atom": 23, "magnetic_order": "none"}, "run_times": {"this_property": ["Our DFT code, r²SCAN single point with Bader charges (12 atoms, 200 k-points): 21 s on 4 vCPUs (Intel Xeon)."]}}